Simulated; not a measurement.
{"formula": "Sc4NiPt5", "space_group": "C2/m", "property": "optical response and colour of a metal", "method": {"name": "r²SCAN", "program": "dft", "known_error": "In our tests on 21 metals, its reflectance near 633 nm missed the measured one by 4 percentage points in the median, but by 19 to 28 in copper, TiN and AuAl₂, and in an earlier test by 38 in VN."}, "notes": ["The spectrum is that of independent particles, without local fields or spin–orbit coupling. The free electrons' damping isn't calculated, but taken as 0.1 eV. The transitions between bands are smeared by 0.1 eV, and their lifetimes, which would smooth peaks and dips, are left out.", "A reflectance is a flat surface's at normal incidence, and the colour is that of its mirror reflection in daylight. They and ε are means over polarisations. The film is free-standing and has that mean ε, and the sunlight is AM1.5G. The sphere is far smaller than the wavelength, and a value for a range is a mean over photon energy.", "The lowest plasmon is taken as the first energy at which ε₁ rises through zero with an ε₂ under 2, or under 5 if that zero is sharp. The strongest peak of energy loss can lie far higher. Over 8 eV ε₁ often grazes zero, so the plasmon can be many eV wide, and another zero could have counted. Its energy hasn't been tested against measurement."], "values": {"unscreened_plasma_energy_of_free_electrons_eV": 3.55, "least_unscreened_plasma_energy_over_polarisations_eV": 3.06, "polarisation_of_plasmon_and_onset": "in the direction in which the crystal conducts best", "lowest_plasmon_eV": 11.46, "interband_onset_eV": null, "reflectance_percent": {"450 nm": 51, "550 nm": 52, "633 nm": 53, "650 nm": 54}, "permittivity_at_633_nm": {"ε1": -0.16, "ε2": 19}, "interband_ε2": {"0.5 eV": 76, "0.75 eV": 47, "1 eV": 35, "1.25 eV": 28, "1.5 eV": 23, "2 eV": 19, "3 eV": 14, "5 eV": 9.0}, "plasmonic_quality_−ε1/ε2_at_633_nm": 0.01, "colour_CIELAB": {"L*": 77, "a*": 0, "b*": 1, "C*": 1}, "sunlight_absorbed_by_an_opaque_piece_percent": 42, "daylight_through_a_10_nm_film_percent": 24, "width_of_hyperbolic_range_eV": 0.0, "absorption_of_a_small_sphere_in_water_um2_per_um3": {"400 to 700 nm": 15, "700 to 1350 nm": 5.5}, "mean_interband_ε2_from_800_to_2500_nm": 39}, "structure": {"cell": {"a": 15.504, "b": 4.3, "c": 5.274, "beta": 100.42}, "sites": [["Sc", "4i", 0.1698, 0, 0.3167], ["Sc", "4i", 0.3867, 0, 0.2273], ["Ni", "2a", 0, 0, 0], ["Pt", "2c", 0, 0, 0.5], ["Pt", "4i", 0.2336, 0, 0.8301], ["Pt", "4i", 0.4392, 0, 0.758]], "relaxed_in": "r²SCAN", "starting_structure": "a calculated one from the Alexandria database"}, "ground_state": {"method": "r²SCAN", "program": "dft", "energy_above_hull_meV_per_atom": 33, "magnetic_order": "none"}, "notes_on_the_results": {"notes": ["The free electrons' plasma energy is 3.55 eV (4.0 along b, 3.6 at 27° from a and 3.1 at 38° from c). The plasmon is given for light polarised in the direction in which the crystal conducts best. That polarisation's ε₁ first rises through zero at 2.13 eV, but with an ε₂ of 18 that is too damped to count as a plasmon. The lowest zero that is sharp, or has little loss, is the plasmon at 11.46 eV.", "For light polarised in the direction in which the crystal conducts best, the ε₂ of the transitions between bands is already over 1 at 0.3 eV, the lowest energy that is looked at, so no onset is given. A clear window, in which it stays under 1 just above the plasmon, is looked for only where the plasmon lies under 5 eV.", "At 633 nm, by axis, ε is −1.4 + 22i at 10° from c, −0.85 + 18i along b and 1.8 + 18i nearly perpendicular to the bc plane. Depending on the polarisation, the reflectance runs from 50 to 56%, a contrast of 6 points.", "The absorption of a small sphere of it in water has no strong, clear peak between 0.5 and 5 eV, but rises to 57 μm² per μm³ by 5 eV. The sphere's plasmon needs ε₁ near −3.5 and a small ε₂.", "From 0.99 eV to 4.08 eV, ε₁ is negative for one polarisation and positive for another. But to count as hyperbolic it has to be larger in size than ε₂ in both, and no such range is 0.05 eV wide. Within that stretch it comes nearest at 2.98 eV, where ε is −2.5 + 14i at 4° from c and 2.2 + 13i nearly perpendicular to the bc plane."]}, "run_times": {"this_property": ["r²SCAN single point with independent-particle optics (10 atoms, 360 k-points, 180-point k-mesh for the optics, 180 bands, k·p interpolation between the k-points): 63 s on 16 vCPUs (AMD EPYC)."]}}